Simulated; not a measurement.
{"formula": "CaMnCuAs2", "space_group": "I-4m2", "property": "electric field gradients and quadrupole couplings", "method": {"name": "r²SCAN", "program": "dft", "known_error": "In our tests on 74 crystals, none a known magnet or with a U, 83 quadrupole couplings lay typically 10% from the measured ones, but small ones can be far off, and in four salts with nearly degenerate d orbitals Fe's Mössbauer splittings were mostly 1.6 to 3 times too large."}, "notes": ["The gradients are for atoms at rest. Vzz is the tensor's principal value of largest size. A coupling is the size of eQVzz/h, for the isotope's tabulated quadrupole moment Q (Stone, IAEA, INDC(NDS)-0833, 2021).", "The gradients are those of the magnetic state, whose order, uneven filling of the orbitals or slight distortion can give a site a gradient or an asymmetry that the structure's symmetry forbids. Where it makes a site's atoms differ, the largest is given. An NQR line leaves out the hyperfine field of that order, which would split it.", "The remaining notes are on the crystal's structure and ground state.", "r²SCAN can give a metal moments that are too large, or that the real one lacks, and can choose the wrong order."], "caution": "Some of these results are doubtful; see the notes after them.", "values": {"sites": {"Ca": {"Vzz_1e21_V_per_m2": 0.48, "asymmetry": 0.0, "isotope": "43Ca", "quadrupole_coupling_size_MHz": 0.472, "highest_NQR_line_MHz": 0.101}, "Mn": {"Vzz_1e21_V_per_m2": 1.66, "asymmetry": 0.0, "isotope": "55Mn", "quadrupole_coupling_size_MHz": 13.2, "highest_NQR_line_MHz": 3.97}, "Cu": {"Vzz_1e21_V_per_m2": 1.55, "asymmetry": 0.0, "Vzz_axis": "along c", "isotope": "63Cu", "quadrupole_coupling_size_MHz": 8.24, "highest_NQR_line_MHz": 4.12}, "As": {"Vzz_1e21_V_per_m2": -6.19, "asymmetry": 0.64, "isotope": "75As", "quadrupole_coupling_size_MHz": 46.5, "highest_NQR_line_MHz": 24.8}}}, "structure": {"cell": {"a": 3.969, "c": 12.193}, "sites": [["Ca", "2a", 0, 0, 0], ["Mn", "2c", 0, 0.5, 0.25], ["Cu", "2d", 0, 0.5, 0.75], ["As", "4e", 0, 0, 0.3723]], "relaxed_in": "r²SCAN", "starting_structure": "a guess, made by putting other elements into a known structure and scaling its cell"}, "ground_state": {"method": "r²SCAN", "program": "dft", "energy_above_hull_meV_per_atom": 62, "magnetic_order": "ferromagnetic"}, "notes_on_the_results": {"notes": ["By Löwdin's projections, Cu's d orbitals hold 9.74 electrons, and dxy + dx²−y² − (dxz + dyz)/2 − dz² is 0.00, with z along the axis of Vzz. These counts move charge from anions to cations, so they compare only between sites with like neighbours, and to about 0.03 electron. A positive imbalance makes Vzz more positive, but uneven p orbitals, which aren't counted, often outweigh it.", "At Ca, Mn and As, a coarser mesh of k-points may change the gradient by up to a quarter, or by 0.04 × 10²¹ V/m² where it is small."]}, "run_times": {"this_property": ["r²SCAN single point with electric field gradients (5 atoms, 3,969 k-points, spin-polarised): 1.8 min on 16 vCPUs (AMD EPYC).", "r²SCAN single point with electric field gradients (5 atoms, 1,944 k-points, spin-polarised): 2.6 min on 4 vCPUs (AMD EPYC).", "r²SCAN single point (5 atoms, 972 k-points, spin-polarised): 75 s on 4 vCPUs (AMD EPYC).", "Together these used 43 vCPU-minutes."]}}